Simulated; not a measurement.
{"material": "amorphous B₇₈N₂₂ at 2.123 g/cm³", "family": "covalent amorphous films", "design": {"base": "B", "second": "N", "second_percent": 22, "third": null, "third_percent": 0, "fourth": null, "fourth_percent": 0, "packing": 73}, "nominal_atomic_percent": {"B": 78.0, "N": 22.0}, "method": "One cell of this glass, which learned potentials quenched from the melt and DFT then relaxed. One cell's values scatter about the glass's. Springs hindered gas molecules from forming while it was hot, and where there is Si they also hinder any O from bonding to C or H. The density is an input. So fast a quench leaves far more dangling bonds than a real film has, and the composition may really crystallise or unmix. VASP then calculated the cells in r²SCAN+rVV10 at one k-point, without spin. A cell counts as relaxed if no force is over 0.15 eV/Å. A learned potential proposes how the ions follow a strain or a field, and directions in which it slides are pinned. That can leave one cell's modulus a fifth too high. The moduli are Voigt's averages, an upper bound. Neighbours are counted within 0.4 Å of the sum of their covalent radii but not across four-membered rings, and their means are over the atoms other than hydrogen. The mean bond length averages each kind of bond's median, and leaves out bonds to hydrogen. The formation energy is from the elements' crystals and molecules, whose runs had their own cutoff and k-meshes, with no correction. The electrons' responses are plain r²SCAN's. The spectrum is of independent electrons on a finer mesh, with the empty bands raised by HSE06's shift. The index is at 633 nm, from ε∞ in a finite field, with that spectrum's dispersion. A defect's absorption can pull a cell's index below √ε∞.", "check_against_measurements": {"summary": "Against measurements on deposited films, at their measured densities, this method's mean error, and its root-mean-square error in a change, were: Young's modulus 15% high and 31% (9 cases, and 4 with no value); index 31% high and 76% (10 cases, and 7 with no value); dielectric constant κ 4% low and 23% (13 cases, and 1 with no value). Over amorphous materials of all sorts, they were 1% high and 2% for 50 bond lengths, and 1% high and 13% for 53 coordination numbers. The index did no better than predicting no change. No formation energy or thermal conductivity was compared.", "properties": {"Young's modulus": {"bar": "missed, with an error in a change of 31%, against a bar of 22% and 143% for predicting no change", "least_change_taken_as_resolved": "37%"}, "dielectric constant κ": {"bar": "missed, with an error in a change of 23%, against a bar of 15% and 40% for predicting no change", "least_change_taken_as_resolved": "27%"}, "mean bond length": {"bar": "missed, with an error in a change of 2.7% among films, against a bar of 2% and 22% for predicting no change", "least_change_taken_as_resolved": "4%"}, "mean coordination number": {"bar": "missed, with an error in a change of 13% (15% among films), against a bar of 10% and 69% for predicting no change", "least_change_taken_as_resolved": "17%"}}, "failed": {"refractive index": "an error in a change of 76%, against a bar of 3.5% and 18% for predicting no change"}}, "atoms_in_the_cell": {"B": 78, "N": 22}, "density_g_per_cm3": 2.123, "youngs_modulus_gpa": 228.377, "mean_coordination": 4.4, "mean_bond_length_angstrom": 1.692, "formation_energy_ev_per_atom": -0.211, "pressure_gpa": -5.198, "bulk_modulus_gpa": 130.047, "shear_modulus_gpa": 94.58, "hse06_gap_between_levels_at_gamma_ev": 0.87, "failures": ["It gave no response to a field. The electrons didn't reach self-consistency."], "structure_from_the_learned_potential": {"cubic_cell_side_angstrom": 9.657, "positions_angstrom": {"B": [[3.499, 8.417, 4.937], [5.955, 2.122, 3.111], [8.63, 5.453, 7.071], [3.642, 6.837, 7.876], [1.754, 2.974, 7.631], [1.465, 9.613, 9.302], [0.185, 3.102, 2.381], [0.252, 8.935, 5.258], [6.324, 4.534, 3.551], [0.258, 2.922, 5.589], [8.631, 0.813, 0.782], [6.333, 3.695, 1.108], [2.633, 5.775, 8.797], [3.75, 4.253, 3.411], [6.101, 7.679, 8.303], [4.928, 5.616, 9.535], [1.818, 8.723, 5.745], [1.277, 4.37, 1.636], [4.836, 7.485, 2.144], [3.183, 7.913, 6.581], [0.452, 5.731, 2.278], [2.715, 9.53, 7.057], [7.125, 8.028, 0.3], [2.555, 4.021, 5.533], [5.425, 8.876, 1.091], [3.597, 8.535, 1.695], [0.388, 6.626, 8.818], [8.805, 7.769, 4.409], [3.869, 2.301, 1.8], [4.928, 4.752, 5.509], [8.353, 5.599, 2.341], [7.05, 5.746, 5.337], [9.38, 9.54, 9.027], [7.235, 8.632, 4.137], [7.334, 0.647, 4.849], [9.171, 0.071, 2.405], [4.249, 9.304, 6.358], [6.94, 5.994, 1.329], [9.506, 5.437, 3.917], [5.661, 9.227, 7.32], [3.07, 1.6, 8.966], [6.372, 7.486, 1.725], [8.745, 0.669, 5.975], [7.943, 4.834, 4.076], [9.307, 4.505, 1.259], [4.74, 0.042, 2.473], [9.353, 3.531, 4.058], [4.195, 3.379, 7.337], [1.998, 8.799, 1.151], [6.164, 2.302, 8.592], [6.637, 4.073, 7.106], [9.402, 7.037, 2.971], [8.718, 8.715, 0.796], [1.176, 4.239, 3.382], [7.787, 2.966, 3.547], [8.731, 9.566, 4.16], [0.64, 8.109, 0.069], [8.7, 6.004, 5.36], [4.14, 8.357, 3.397], [2.078, 0.033, 4.175], [1.284, 0.088, 2.565], [8.355, 9.323, 7.557], [0.411, 1.442, 9.631], [7.854, 7.587, 8.171], [5.97, 9.286, 9.173], [0.452, 8.23, 1.865], [7.412, 7.335, 5.336], [6.743, 0.762, 8.148], [2.934, 4.392, 1.125], [7.103, 0.234, 6.567], [3.059, 0.394, 5.439], [7.151, 1.316, 0.177], [7.034, 8.158, 6.796], [5.91, 8.57, 3.065], [0.58, 4.286, 9.498], [1.821, 0.934, 1.08], [9.003, 2.927, 7.564], [0.316, 1.542, 1.778]], "N": [[3.118, 2.751, 8.035], [4.764, 1.51, 2.621], [9.151, 2.017, 6.431], [6.556, 3.435, 2.55], [2.489, 0.413, 8.36], [4.978, 4.707, 4.059], [5.603, 3.238, 7.667], [3.805, 3.708, 2.063], [3.541, 5.137, 0.078], [1.245, 5.442, 8.806], [8.824, 6.508, 8.081], [3.069, 1.707, 0.733], [2.48, 4.269, 4.121], [4.966, 6.692, 8.508], [6.117, 5.058, 0.61], [6.988, 1.839, 4.046], [3.819, 4.202, 6.209], [8.089, 4.088, 7.452], [0.527, 2.861, 8.638], [1.457, 3.427, 6.27], [6.146, 5.041, 6.188], [6.353, 2.516, 0.307]]}}, "structure_relaxed_by_dft": {"cubic_cell_side_angstrom": 9.657, "positions_angstrom": {"B": [[3.529, 8.38, 4.941], [5.885, 2.126, 3.171], [8.681, 5.459, 7.012], [3.66, 6.851, 7.876], [1.751, 3.014, 7.634], [1.486, 9.604, 9.338], [0.255, 3.094, 2.428], [0.316, 8.881, 5.255], [6.281, 4.538, 3.501], [0.266, 2.957, 5.581], [8.588, 0.777, 0.806], [6.249, 3.658, 1.087], [2.67, 5.731, 8.725], [3.721, 4.297, 3.413], [6.124, 7.666, 8.329], [4.916, 5.572, 9.496], [1.843, 8.466, 5.726], [1.244, 4.37, 1.622], [4.948, 7.409, 2.219], [3.194, 7.9, 6.573], [0.405, 5.771, 2.251], [2.734, 9.562, 7.117], [7.265, 7.885, 0.11], [2.534, 4.092, 5.548], [5.295, 9.038, 1.157], [3.643, 8.542, 1.786], [0.459, 6.614, 8.785], [8.849, 7.749, 4.474], [3.828, 2.334, 1.848], [4.922, 4.765, 5.506], [8.265, 5.514, 2.237], [7.014, 5.772, 5.29], [9.405, 9.534, 9.019], [7.361, 8.78, 3.936], [7.369, 0.668, 4.873], [9.113, 0.016, 2.389], [4.305, 9.288, 6.307], [6.843, 6.024, 1.297], [9.461, 5.423, 3.915], [5.688, 9.223, 7.341], [3.067, 1.649, 8.987], [6.324, 7.596, 1.497], [8.728, 0.736, 6.013], [7.893, 4.863, 4.065], [9.295, 4.631, 1.154], [4.703, 0.081, 2.561], [9.346, 3.544, 4.049], [4.199, 3.391, 7.333], [2.022, 8.772, 1.221], [6.169, 2.306, 8.58], [6.656, 4.085, 7.076], [9.428, 7.052, 3.045], [8.737, 8.645, 0.748], [1.172, 4.319, 3.384], [7.722, 2.995, 3.552], [8.833, 9.618, 4.258], [0.686, 8.08, 0.076], [8.688, 6.009, 5.324], [4.264, 8.298, 3.437], [1.885, 9.611, 4.367], [1.247, 0.067, 2.622], [8.443, 9.334, 7.514], [0.405, 1.426, 9.657], [7.916, 7.513, 8.155], [6.056, 9.237, 9.277], [0.463, 8.175, 1.872], [7.443, 7.34, 5.347], [6.753, 0.73, 8.192], [2.899, 4.391, 1.098], [7.122, 0.224, 6.599], [3.1, 0.387, 5.469], [7.027, 1.205, 0.25], [7.075, 8.142, 6.807], [5.977, 8.67, 2.945], [0.557, 4.296, 9.426], [1.829, 0.912, 1.119], [9.015, 2.937, 7.588], [0.289, 1.523, 1.799]], "N": [[3.113, 2.763, 8.035], [4.656, 1.557, 2.756], [9.178, 2.051, 6.442], [6.512, 3.415, 2.546], [2.499, 0.422, 8.381], [4.957, 4.727, 4.051], [5.617, 3.236, 7.643], [3.757, 3.738, 2.074], [3.532, 5.1, 0.046], [1.285, 5.386, 8.716], [8.93, 6.494, 8.013], [3.058, 1.711, 0.763], [2.45, 4.378, 4.13], [4.979, 6.697, 8.519], [6.066, 5.017, 0.591], [6.964, 1.861, 4.081], [3.814, 4.213, 6.204], [8.106, 4.093, 7.42], [0.53, 2.858, 8.661], [1.433, 3.501, 6.285], [6.143, 5.047, 6.161], [6.233, 2.459, 0.315]]}}, "run_times": ["melt and quenches on learned NEPs in LAMMPS, and an anneal on PET-MAD-S 1.6, 6 runs (100 atoms): 4,290 to 4,511 s each on 4 vCPUs (AMD EPYC).", "r²SCAN+rVV10 relaxation in VASP, 4 runs (100 atoms): 388 to 701 s each on 16 vCPUs (AMD EPYC, Intel Xeon).", "r²SCAN response to a field in VASP (100 atoms): 1,199 s on 16 vCPUs (Intel Xeon).", "r²SCAN+rVV10 force constants in VASP (100 atoms): 325 s on 16 vCPUs (AMD EPYC).", "r²SCAN+rVV10 elastic constants in VASP, 4 runs (100 atoms): 921 to 1,024 s each on 16 vCPUs (AMD EPYC).", "HSE06 levels in VASP, 2 runs (100 atoms): 46 to 67 s each on 16 vCPUs (AMD EPYC, Intel Xeon).", "r²SCAN optical spectrum in VASP, 2 runs (100 atoms): 214 to 230 s each on 16 vCPUs (AMD EPYC).", "r²SCAN response to a field in VASP, with no result: 2,158 s on 16 vCPUs (AMD EPYC)."]}